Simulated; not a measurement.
{"defect": "Ge in place of Ga", "passivant": "H", "place": "3.2 Å into the GaN from interface 1, the Ga face, (0001), of GaN under SiO₂", "stack": "SiO₂ on the polar faces of GaN", "series": ["H beside an impurity on one Ga site of GaN (at Ga116) in a stack of SiO₂ on the polar faces of GaN, by the impurity"], "model": "The clean cell has 266 atoms and is 11.5 × 11.5 Å in the plane. It repeats 12 Å of GaN and 13 Å of amorphous SiO₂, with no vacuum. In the plane the GaN has r²SCAN's lattice constant (a = 3.184 Å). The film is one small, fully bonded network of about 2.3 g/cm³, which stands in for the glass. Interface 1 has 12 Ga–O bonds to the film. Interface 2 has seven N–Si and four N–Ga bonds to the film, with four Ga atoms in the film beside it. Both faces' bonding was chosen by counting electrons, to fill every bond and to offset the crystal's polarisation. The cell has one threefold Ga atom and three threefold O atoms. The cell is one of 48 networks that were annealed by switching bonds under a model of springs, with six H atoms on chosen sorts of site. The learned potential PET-MAD relaxed the lowest, and r²SCAN chose among eight for a low energy, a clean gap, a small field in the channel and a usual density. The cell was aged until 47 anneals and pushes with PET-MAD proposed nothing that r²SCAN put 0.01 eV lower. r²SCAN then relaxed its atoms and its period. A real interface has many local structures, and this is only one.", "method": "Plane-wave PAW DFT in our DFT code, with waves that fade out about a cutoff of 510 eV and end at 561, the one k-point (¼, ¼, ¼) and 0.01 eV of Gaussian smearing. The meta-GGA r²SCAN and the screened hybrid HSE06 each relaxed all the atoms, at a fixed lattice. The learned potential PET-MAD, which knows no charge, relaxed 52 starts of the bare defect and 84 with the passivant, and proposed their forms. Rough neutral single points, and then the relaxed states' orbitals, suggested which charges could be stable with the Fermi level between about -0.3 and 3.5 eV on HSE06's scale below. No charge past ±4 was tried, nor past ±2 in a cell that differs from the clean one only by an O atom or an added H. r²SCAN relaxed the likeliest forms, and any that were built by rule, with the charge +3, +2, +1, 0 or −1 when bare and +4, +3, +2, +1 or 0 with the passivant. In each charge that the bare defect or the passivated one held, it also relaxed any new form among the lowest two that another learned potential found from those forms and 32 or more distortions. For the bare and the passivated defect that search had two rounds, whose starts and forms are counted together, repeats included. The second had more and other distortions, and handed up to twice as many forms to r²SCAN. HSE06 relaxed the lowest of them, and further starts. Each charge's lowest state was then solved again with a free spin and a search for lower electronic states. A charge counts only if it stays at the defect, and its periodic images are removed by this study's own solution of Komsa and Pasquarello's model for layered dielectrics. The single points are only of the charges that HSE06 holds. So small a cell can't show a shallow level. A layer's band edges are calculated apart, in the same functional on a k-mesh, and lined up by the potential at its inner atoms. They are the bulk material's, and lack a thin layer's confinement, though a monolayer's are those of the lone sheet. A crystal's have r²SCAN's shift from spin–orbit coupling, which nothing else has, and a glass's lie in the tails of its bands. No energy has vibrations or temperature.", "known_errors": "Against 10 measured activation energies of H₂'s reaction with dangling bonds and of the H's loss, with zero-point terms, HSE06 was 0.35 eV off on average (16% of their size). That missed our marks, but beat predicting no change between like cases. The others' mean misses were: HISS 0.36 eV (17%), r²SCAN 0.39 eV (18%). At the Si and Ge of a channel, its barriers counted from H₂ in the gas were on average 0.33 eV too low (21%), and its energies to free an H atom 0.48 eV too high (18%). Some of the measured barriers count from H₂ dissolved in the oxide, which could move that first error by 0.1 eV (6%) either way. Those are all in Si, SiGe, SiC or SiO₂, and no other material's, passivant's or step's energy was checked. r²SCAN's anharmonic X–H stretches were on average 2.6% from 12 measured ones, some of them on free surfaces. That failed our check, as it did no better between like cases than predicting no change. Against 10 measured levels of dangling bonds at Si and SiC under SiO₂, HSE06 was 0.58 eV off on average (28% of the gap). That failed our check, as it did no better between like cases than predicting no change. On Si its +1/0 levels were on average 0.31 eV too low (28%), and its 0/−1 levels 0.13 eV too high (12%). On SiC those of a C adatom over a second-layer C, which may not be the measured centre, were 2.01 eV too high (62%). On the hollow site, which was tried afterwards, its +1/0 level was 0.43 eV too low (13%), and its 0/−1 level 0.92 eV too high (28%). Against 46 measured levels of main-group defects in bulk crystals, placed in the middle of such stacks' channels, HSE06 gave a value for 43, and was 0.13 eV off on average (7% of the gap). That missed our marks, but beat predicting no change between like cases. Against 24 measured levels of transition metals placed likewise, HSE06 was 0.18 eV off on average (13% of the gap). That passed our check. Against 9 measured levels in insulators, which are less surely assigned, HSE06 gave a value for 7, and was 0.54 eV off on average (8% of the insulator's calculated gap), mostly too low. That missed our marks, but beat predicting no change between like cases. Against 36 measured valence offsets at insulators, HSE06 was 0.73 eV off on average (36% of their size), mostly too low. That missed our marks, but beat predicting no change between like cases. HSE06's isotropic hyperfine couplings were a median of 22% from 9 measured ones. That missed our marks, but beat predicting no change between like cases. This stack's HSE06 barrier for holes from GaN into amorphous SiO₂, at its (0001) face, is 1.16 eV (53%) under the median of 4 laboratories' measurements, which span 1.4 eV. This stack's HSE06 barrier for holes from GaN into amorphous SiO₂, at its (000-1) face, is 1.60 eV (60%) under the median of 2 laboratories' measurements, which span 1.1 eV. This stack's HSE06 barrier for electrons from GaN into amorphous SiO₂, at its (0001) face, is 0.31 eV (11%) over one laboratory's measurement. This stack's HSE06 barrier for electrons from GaN into amorphous SiO₂, at its (000-1) face, is 1.10 eV (52%) over one laboratory's measurement. A 4×4 k-mesh moved r²SCAN's formation energies of seven defects by up to 0.03 eV (about 1%) in a stack on Si that is 12 Å wide, and a Si vacancy's by 0.18 eV (about 5%) in one of 11 Å. The search for forms had one round unless the method says two, and it can miss a lower one, above all in a glass. After one round, a harder search put some charge over 0.1 eV lower in r²SCAN in 18 of 70 random defects, by 0.55 eV on average (19% of those formation energies) and up to 1.3. After two, a third round did so in 8 of 50 others, by 0.47 eV on average (23% of those formation energies) and up to 1.0. A state with fewer than two unpaired electrons had our DFT code's light search for lower electronic states, and its standard one lowered none of 180 such states. In 139 defects, VASP's r²SCAN levels on the same structures differed by 0.02 eV on average (0.8% of the first layer's HSE06 gap). In 73 cases drawn at random, a wider search from another seed found a passivated form over 0.1 eV lower in r²SCAN for 21, by up to 3.44 eV (74% of its binding energy). In 69 cases, VASP's r²SCAN binding energy on the same structures differed by 0.03 eV on average (0.5%).", "notes": ["The lone interstitial: In HSE06's charge +1 it brings the new bonds N8–Ga53 and N68–H267. In HSE06's charge −1 it brings the new bonds Ga48–H267, Ga55–H267 and Ga58–H267.", "With the passivant: At a level outside the gap of GaN, one of the two charges would in time give its carrier to those bands. It stays at the defect here, since this thin cell's gap is wider or its own atoms hold it."], "conventions": "Edges, levels and orbitals count from each functional's own valence edge of GaN, where that layer comes nearest to the bare defect, though a lone interstitial inside that layer counts from the edge at its own place. A built-in field makes that edge vary with depth, which moves any energy that changes the charge. A binding energy is what it takes to remove the passivant, and a reaction energy is negative where passivation gives energy off. An energy at an edge or at mid-gap has the Fermi level there in GaN, and each defect in its lowest held charge. Atoms keep their numbers in the clean stack, added ones follow those, and z runs across the layers. Each near atom is at its periodic image nearest the defect, so a bond may cross the cell's edge. An IAO charge is an atom's charge in our DFT code's intrinsic atomic orbitals.", "band_edges_eV": {"HSE06": {"GaN": {"valence": 0.0, "conduction": 3.21}, "amorphous SiO₂": {"valence": -1.03, "conduction": 6.45}}, "HISS": {"GaN": {"valence": 0.0, "conduction": 4.06}, "amorphous SiO₂": {"valence": -1.32, "conduction": 7.22}}, "TASK": {"GaN": {"valence": 0.0, "conduction": 3.11}, "amorphous SiO₂": {"valence": -0.9, "conduction": 7.6}}, "r²SCAN": {"GaN": {"valence": 0.0, "conduction": 2.36}, "amorphous SiO₂": {"valence": -0.76, "conduction": 5.61}}, "G₀W₀ from HSE06, in the bulk crystal, on HSE06's scale, with no like correction to the defect's levels": {"known_error": "G₀W₀'s edges aren't shown to be better than the hybrids'. It has no vertex terms or vibrations, its gap of Si is 1.41 eV, or 26% over the 1.12 measured at room temperature, and a start from r²SCAN made seven crystals' gaps 6 to 15% narrower.", "GaN": {"valence": -0.8, "conduction": 3.11}}}, "binding_energy_eV": {"against a free H atom": {"with both in charge +1": {"HSE06": 0.73, "HISS": 0.68, "r²SCAN": 0.86}, "with both in charge 0": {"HSE06": 0.42, "HISS": 0.27, "r²SCAN": 0.46}, "at the valence edge": {"HSE06": 3.17, "HISS": 3.55, "r²SCAN": 2.61}, "at mid-gap": {"HSE06": 1.56, "HISS": 1.53, "r²SCAN": 1.43}, "at the conduction edge": {"HSE06": 0.46, "HISS": 0.27, "r²SCAN": 0.73}}, "against interstitial H, as found at one place 4.8 Å into the GaN": {"at the valence edge, where HSE06 gives that the charge +1": {"HSE06": 0.21, "r²SCAN": 0.18}, "at mid-gap, where HSE06 gives that the charge +1": {"HSE06": 0.21, "r²SCAN": 0.18}, "at the conduction edge, where HSE06 gives that the charge −1": {"HSE06": -0.04, "r²SCAN": 0.38}}}, "reaction_energy_at_mid-gap_eV": {"exchanging atoms with H₂ molecules": {"HSE06": 0.7, "HISS": 0.74, "r²SCAN": 0.91}}, "effect on the gap of GaN": {"bare, it has a deep level in the gap; with the passivant, it has a deep level in the gap": ["HSE06", "HISS", "TASK", "r²SCAN"]}, "lowest_held_charges_as_the_Fermi_level_rises_through_that_gap": {"bare": {"HSE06": ["+1", "0"], "HISS": ["+1", "0"], "TASK": ["+1", "0"], "r²SCAN": ["+1", "0"]}, "passivated": {"HSE06": ["+2", "+1"], "HISS": ["+2", "+1", "0"], "TASK": ["+2", "+1", "0"], "r²SCAN": ["+2", "+1"]}}, "charge_transition_levels_eV": {"bare": {"+1/0": {"HSE06": 2.93, "HISS": 3.41, "TASK": 2.35, "r²SCAN": 2.24}}, "passivated": {"+2/+1": {"HSE06": 2.44, "HISS": 2.88, "TASK": 1.82, "r²SCAN": 1.75}, "+1/0": {"HSE06": 3.25, "HISS": 3.82, "TASK": 3.0, "r²SCAN": 2.64}}}, "agreement_of_the_functionals": {"spread_of_the_binding_energy_at_mid-gap": "0.13 eV, or 8% of HSE06's binding energy", "all_give_the_reaction_with_the_elements_one_sign": true}, "bare_at_mid-gap_in_HSE06": [{"charge": "+1", "net_spin_moment_mu_B": 0, "atoms": [{"atom": "Ge267", "bonds_angstrom": {"N98": 1.868, "N102": 1.868, "N99": 1.892, "N131": 1.926}, "bond_angles_degrees": [108.6, 108.7, 109.1, 109.2, 110.4, 110.9], "iao_charge": 1.26}], "new_bonds_angstrom": {"N98–Ge267": 1.87, "N99–Ge267": 1.89, "N102–Ge267": 1.87, "N131–Ge267": 1.93}, "largest_move_of_a_host_atom_angstrom": {"within 5 Å": 0.1, "beyond": 0.05}, "included_correction_for_periodic_images_eV": 0.09}], "passivated_in_HSE06": [{"charge": "+2", "net_spin_moment_mu_B": 0, "atoms": [{"atom": "Ge267", "bonds_angstrom": {"N102": 1.845, "N98": 1.859, "N99": 1.865, "N131": 1.935}, "bond_angles_degrees": [104.2, 105.3, 110.4, 111.1, 112.4, 113.1], "iao_charge": 1.28}, {"atom": "H268", "bonds_angstrom": {"N131": 1.013}, "iao_charge": 0.28}, {"atom": "N131", "bonds_angstrom": {"H268": 1.013, "Ga144": 1.925, "Ge267": 1.935, "Ga147": 2.053}, "bond_angles_degrees": [102.0, 104.7, 105.2, 108.4, 117.0, 118.3], "iao_charge": -0.8, "iao_charge_in_the_clean_stack": -0.85}, {"atom": "Ga143", "bonds_angstrom": {"O229": 1.782, "H156": 1.788, "N125": 1.972, "N128": 1.984}, "bond_angles_degrees": [85.4, 99.7, 102.1, 113.0, 123.7, 125.5], "iao_charge": 0.91, "iao_charge_in_the_clean_stack": 0.97}], "new_bonds_angstrom": {"N98–Ge267": 1.86, "N99–Ge267": 1.86, "N102–Ge267": 1.84, "N131–Ge267": 1.94, "N131–H268": 1.01, "Ga143–H156": 1.79}, "broken_bonds_angstrom": {"N131–Ga143": 3.2}, "largest_move_of_a_host_atom_angstrom": {"within 5 Å": 0.96, "beyond": 0.17}, "included_correction_for_periodic_images_eV": 0.35, "near_atoms_angstrom": {"N131": [0.07, 0.6, 0.85], "Ge267": [0.0, 0.44, -1.08], "H268": [-0.15, -0.34, 1.15], "N98": [-0.46, -1.29, -1.59], "N102": [1.69, 0.91, -1.64], "Ga144": [-1.4, 1.75, 1.3], "N99": [-1.32, 1.65, -1.62], "Ga147": [1.89, 1.02, 1.72], "Ga113": [0.77, -2.67, -0.86], "N128": [0.67, -2.75, 1.2], "N125": [-2.27, -1.88, 0.92], "N133": [3.01, -0.4, 1.02], "Ga118": [3.04, -0.38, -0.95], "Ga143": [-0.86, -2.1, 2.29], "Ga146": [2.5, -2.21, 1.66], "Ga117": [-0.92, 3.51, -1.05], "O229": [-0.73, -1.09, 3.75], "Ga87": [1.72, 0.91, -3.65], "Ga84": [-1.37, 1.68, -3.65], "H156": [-1.88, -3.43, 2.92]}}, {"charge": "+1", "net_spin_moment_mu_B": 1, "atoms": [{"atom": "Ge267", "bonds_angstrom": {"N102": 1.862, "N99": 1.863, "N98": 1.877, "N131": 1.882}, "bond_angles_degrees": [104.7, 108.4, 109.2, 110.7, 111.8, 112.0], "iao_charge": 1.27}, {"atom": "H268", "bonds_angstrom": {"N131": 1.013}, "iao_charge": 0.27}, {"atom": "Ga144", "bonds_angstrom": {"N126": 1.972, "N132": 1.986, "N131": 2.06}, "bond_angles_degrees": [98.7, 106.5, 107.0], "iao_charge": 0.63, "iao_charge_in_the_clean_stack": 0.97}, {"atom": "N131", "bonds_angstrom": {"H268": 1.013, "Ge267": 1.882, "Ga147": 2.013, "Ga144": 2.06}, "bond_angles_degrees": [102.3, 103.8, 104.7, 108.7, 115.7, 119.6], "iao_charge": -0.8, "iao_charge_in_the_clean_stack": -0.85}, {"atom": "Ga143", "bonds_angstrom": {"O229": 1.783, "H156": 1.825, "N125": 1.96, "N128": 1.987}, "bond_angles_degrees": [84.5, 97.1, 102.5, 112.8, 124.3, 127.1], "iao_charge": 0.92, "iao_charge_in_the_clean_stack": 0.97}], "new_bonds_angstrom": {"N98–Ge267": 1.88, "N99–Ge267": 1.86, "N102–Ge267": 1.86, "N131–Ge267": 1.88, "N131–H268": 1.01, "Ga143–H156": 1.83}, "broken_bonds_angstrom": {"N131–Ga143": 3.18}, "largest_move_of_a_host_atom_angstrom": {"within 5 Å": 0.93, "beyond": 0.16}, "hirshfeld_spins": {"Ga144": 0.53}, "hyperfine_couplings_MHz": [{"atom": "Ga144", "isotope": "Ga-69", "isotropic": 4079.3, "principal_values": [3978.2, 3982.0, 4277.6]}, {"atom": "N126", "isotope": "N-14", "isotropic": 35.1, "principal_values": [31.1, 31.3, 43.0]}, {"atom": "N131", "isotope": "N-14", "isotropic": 37.5, "principal_values": [35.5, 35.6, 41.5]}, {"atom": "N132", "isotope": "N-14", "isotropic": 32.3, "principal_values": [29.1, 29.2, 38.6]}], "localised_orbitals": [{"eV": 1.8, "spin": "up", "filling": 1.0, "share_on_the_near_atoms": 0.64, "largest_shares": {"Ga144": 0.51, "N126": 0.09}}], "included_correction_for_periodic_images_eV": 0.08}, {"charge": "0", "net_spin_moment_mu_B": 0, "atoms": [{"atom": "Ge267", "bonds_angstrom": {"N131": 1.839, "N99": 1.869, "N102": 1.875, "N98": 1.889}, "bond_angles_degrees": [104.3, 108.3, 110.5, 111.2, 111.2, 111.3], "iao_charge": 1.27}, {"atom": "H268", "bonds_angstrom": {"N131": 1.012}, "iao_charge": 0.26}, {"atom": "N131", "bonds_angstrom": {"H268": 1.012, "Ge267": 1.839, "Ga147": 1.97, "Ga144": 2.28}, "bond_angles_degrees": [100.6, 102.5, 103.3, 104.0, 121.5, 122.3], "iao_charge": -0.82, "iao_charge_in_the_clean_stack": -0.85}, {"atom": "Ga143", "bonds_angstrom": {"O229": 1.785, "H156": 1.899, "N125": 1.945, "N128": 1.996}, "bond_angles_degrees": [83.1, 93.3, 102.6, 112.4, 123.4, 131.0], "iao_charge": 0.93, "iao_charge_in_the_clean_stack": 0.97}], "new_bonds_angstrom": {"N98–Ge267": 1.89, "N99–Ge267": 1.87, "N102–Ge267": 1.88, "N131–Ge267": 1.84, "N131–H268": 1.01, "Ga143–H156": 1.9}, "broken_bonds_angstrom": {"N131–Ga143": 3.12}, "largest_move_of_a_host_atom_angstrom": {"within 5 Å": 0.86, "beyond": 0.19}, "localised_orbitals": [{"eV": 2.58, "spin": "both", "filling": 1.0, "share_on_the_near_atoms": 0.61, "largest_shares": {"Ga144": 0.49, "N126": 0.1, "N132": 0.08}}], "included_correction_for_periodic_images_eV": 0.0}], "hydrogen's_vibrations_in_r²SCAN": {"charge": "+2", "stretches_with_only_that_bond's_atoms_moving_per_cm": [{"bond": "N131–H268", "length_angstrom": 1.016, "with_H": {"harmonic": 3480, "anharmonic_fundamental": 3323}, "with_D": {"harmonic": 2543, "anharmonic_fundamental": 2458}}], "harmonic_modes_of_its_H_with_all_other_atoms_held_per_cm": [758, 907, 3375], "their_zero_point_energy_eV": {"H": 0.312, "D": 0.221}}, "higher_forms_with_the_passivant": {"charge +2": {"r²SCAN": [{"eV_higher": 0.36, "net_spin_moment_mu_B": 0, "new_bonds_angstrom": {"N98–Ge267": 1.88, "N99–Ge267": 1.9, "N101–H268": 1.01, "N102–Ge267": 1.88, "N131–Ge267": 1.93}, "broken_bonds_angstrom": {"Ga86–N101": 2.88}}, {"eV_higher": 0.44, "net_spin_moment_mu_B": 0, "new_bonds_angstrom": {"N98–Ge267": 1.89, "N98–H268": 1.01, "N99–Ge267": 1.89, "N102–Ge267": 1.87, "N131–Ge267": 1.9}, "broken_bonds_angstrom": {"Ga83–N98": 3.01}}, {"eV_higher": 0.54, "net_spin_moment_mu_B": 0, "new_bonds_angstrom": {"N98–Ge267": 1.87, "N99–Ge267": 1.89, "N102–Ge267": 1.89, "N102–H268": 1.01, "N131–Ge267": 1.9}, "broken_bonds_angstrom": {"Ga87–N102": 3.0}}, {"eV_higher": 0.61, "net_spin_moment_mu_B": 0, "new_bonds_angstrom": {"N98–Ge267": 1.87, "N99–Ge267": 1.92, "N99–H268": 1.01, "N102–Ge267": 1.87, "N131–Ge267": 1.89}, "broken_bonds_angstrom": {"Ga84–N99": 2.96}}, {"eV_higher": 0.8, "net_spin_moment_mu_B": 0, "new_bonds_angstrom": {"N98–Ge267": 1.89, "N98–H268": 1.02, "N99–Ge267": 1.88, "N102–Ge267": 1.84, "Ga110–H268": 1.91, "N131–Ge267": 1.92}, "broken_bonds_angstrom": {"N98–Ga110": 2.75}}]}}, "charges_tried_and_not_held_with_the_passivant": {"r²SCAN": {"+4": "a hole lay in the stack's own filled states, wholly or in part", "+3": "the charge or a change of bonds went elsewhere in the stack"}}, "run_times": ["r²SCAN relaxation in our DFT code, 28 runs (266 to 267 atoms): 59 to 561 s each on 16 vCPUs (AMD EPYC, Intel Xeon).", "search of the defect's forms with the learned potential PET-MAD, 6 runs (266 to 267 atoms): 203 to 942 s each on 16 vCPUs (AMD EPYC).", "r²SCAN single point with a search for lower states in our DFT code, 4 runs (266 to 267 atoms): 203 to 272 s each on 16 vCPUs (AMD EPYC).", "r²SCAN rough single points on the proposed forms in our DFT code, 18 runs (266 to 267 atoms): 91 to 392 s each on 16 vCPUs (AMD EPYC, AMD EPYC 9755, Intel Xeon 6975P-C, Intel Xeon Platinum 8259CL).", "r²SCAN relaxation in our DFT code, 32 runs (266 to 267 atoms): 12 to 30 s each on one H100.", "relaxations with a learned potential, and not DFT, 15 runs (266 to 267 atoms): 4 to 17 s each on one shared H100.", "r²SCAN single point with a search for lower states in our DFT code, 7 runs (266 to 267 atoms): 13 to 22 s each on one H100.", "HSE06 relaxation in our DFT code (266 atoms): 371 s on 16 vCPUs (AMD EPYC).", "HSE06 single point with a search for lower states in our DFT code, 3 runs (266 to 267 atoms): 37 to 42 s each on one H200.", "HSE06 relaxation in our DFT code, 8 runs (266 to 267 atoms): 17 to 31 s each on one H100.", "HSE06 single point with a search for lower states in our DFT code, 6 runs (266 to 267 atoms): 40 to 51 s each on one H100.", "HISS single point with a search for lower states in our DFT code, 5 runs (266 to 267 atoms): 56 to 76 s each on one H100.", "HISS single point with a search for lower states in our DFT code (266 atoms): 93 s on one H200.", "TASK single point with a search for lower states in our DFT code, 5 runs (266 to 267 atoms): 15 to 22 s each on one H100.", "TASK single point with a search for lower states in our DFT code (266 atoms): 142 s on 16 vCPUs (AMD EPYC).", "r²SCAN displacements of hydrogen in our DFT code (267 atoms): 879 s on 16 vCPUs (Intel Xeon 6975P-C).", "HSE06 relaxation in our DFT code, 4 runs (267 atoms): 19 to 29 s each on one H200."]}